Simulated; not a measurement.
{"formula": "CaTiO3", "space_group": "R-3", "property": "orbital make-up of the electronic states", "method": {"name": "r²SCAN, with Löwdin's projections of the states", "program": "our DFT code", "known_error": "In our tests on 61 crystals, our DFT code and VASP agreed within 0.05 eV on a centre and 1 point on a share nine times in ten, but another choice of orbitals often changes a share by 10 to 60% of itself, and typically moves a centre by 0.1 eV, or by 0.3 for an early metal's d and 0.7 for a metal's p."}, "notes": ["Our DFT code projects the states on free atoms' orbitals, made orthogonal by Löwdin's method, and our own script averages over energy, so counts and shares are approximate.", "A shell's centre is the mean energy of the middle 80% of its filled states, over all its element's atoms, and its marks are the means around their 10% and 90% points. Its count includes its share of the bonds, so a formally empty shell has one too.", "What a shell has below the lowest energy that is counted, as in the 2s bands of N, O and F, is left out, so its count can be short.", "Energies are from the valence-band top, and states are counted down to −12 eV. A shell may have gaps between its marks, so its centre is a mean and needn't be a level. Weight in a distant band can pull a mark far out, and the centre too.", "The shares of the highest filled and the lowest empty state are means over any states that are degenerate with them. Those within 0.3 eV can differ, since a flatter band nearby can outweigh that state.", "The rest of the states lies in shells that aren't named, such as most elements' outer s, or in no orbital, as between the atoms. Most metals' empty p shells aren't projected on, so their neighbours' counts and shares take in part of that weight.", "The empty d shell of Ca is projected on for the shares, and not for the counts.", "The d shell of Ca is wide enough to take in part of the neighbours' states, so its weight in the filled states can be too high.", "The remaining notes are on the crystal's structure and ground state.", "In a wide-gap oxide of Ti, V, Nb, Ta, Mo or W, the gap in r²SCAN is typically 0 to 15% below the measured edge of absorption, by our tests."], "values": {"filled_shells": {"Ti 3d": {"electrons_per_atom": 2.0, "centre_eV": -2.53, "lower_mark_eV": -3.4, "upper_mark_eV": -1.0}, "O 2p": {"electrons_per_atom": 5.1, "centre_eV": -1.67, "lower_mark_eV": -3.2, "upper_mark_eV": -0.3}}, "shares_within_0.3_eV_of_the_valence_band_top_percent": {"O 2p": 94, "Ti 3d": 2, "Ca 3d": 2, "the rest": 2}, "shares_within_0.3_eV_of_the_conduction_band_bottom_percent": {"Ti 3d": 84, "O 2p": 11, "Ca 3d": 3, "the rest": 2}, "shares_of_the_highest_filled_state_percent": {"O 2p": 95, "Ca 3d": 2, "Ti 3d": 1, "the rest": 2}, "shares_of_the_lowest_empty_state_percent": {"Ti 3d": 88, "O 2p": 7, "Ca 3d": 4, "the rest": 2}}, "structure": {"cell": {"a": 5.285, "c": 15.009}, "sites": [["Ca", "6c", 0, 0, 0.1369], ["Ti", "6c", 0, 0, 0.3504], ["O", "18f", 0.0099, 0.3986, 0.9252]], "relaxed_in": "r²SCAN", "starting_structure": "a calculated one from the Materials Project"}, "ground_state": {"method": "r²SCAN", "program": "our DFT code", "energy_above_hull_meV_per_atom": 49, "magnetic_order": "none"}, "notes_on_the_results": {"notes": ["The remaining notes are on the crystal's structure and ground state.", "The crystal lies 49 meV per atom above another structure of this formula, a measured one (COD 1567488) in space group Pnma."]}, "run_times": {"this_property": ["Our DFT code, r²SCAN single point with density of states, 2 runs (10 atoms, 6×6×6 k-mesh, 13×13×13 k-mesh for the density of states): 12 s each on 16 vCPUs (AMD EPYC).", "Of these, the runs added for the analysis of the shells (methods run: r²SCAN) used 3.2 vCPU-minutes.", "Of these, the runs added for the analysis of the band edges (methods run: r²SCAN) used 3.2 vCPU-minutes.", "A calculation may also rest on runs that weren't added for it."]}}